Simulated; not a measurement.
{"formula": "Ag2ZnAlF7", "space_group": "Imma", "property": "point defect", "of": {"defect": "F vacancy", "site": ["F", "4e", 0, 0.25, 0.8639]}, "method": {"name": "DD-RSH-CAM supercell at one k-point, with the atoms held where r²SCAN left them after a search in PBEsol, and corrected for its size", "program": "VASP 6.6.1, with our DFT code for the band gap and the permittivities, and pydefect 0.10.1 for the correction", "known_error": "Seven anion vacancies' levels were 0.2 eV from measured ones on average."}, "notes": ["Only the nearest neighbours are listed, so longer bonds may be left out.", "In our tests on seven alkali halides, DD-RSH-CAM's gap was within 0.45 eV of the measured one in five, and 0.8 and 1.3 eV too wide in the two fluorides. So this gap may be too wide, and levels may lie nearer one edge or both than is given.", "The remaining notes are on the crystal's structure and ground state.", "r²SCAN puts Cu's and Ag's filled d levels too high, so such a compound's gap is typically 1 to 2 eV too narrow, and can close."], "caution": "Some of these results are doubtful; see the notes after them.", "values": {"host_band_gap_eV": 7.32, "stable_charges": [1, -1], "transition_levels": [{"charges": "+1/-1", "above_valence_band_eV": 5.61, "below_conduction_band_eV": 1.71}]}, "structure": {"cell": {"a": 7.204, "b": 10.119, "c": 7.611}, "sites": [["Ag", "4a", 0, 0, 0], ["Ag", "4c", 0.25, 0.25, 0.25], ["Zn", "4d", 0.25, 0.25, 0.75], ["Al", "4b", 0, 0, 0.5], ["F", "4e", 0, 0.25, 0.8639], ["F", "8h", 0, 0.0868, 0.2893], ["F", "16j", 0.1801, 0.1105, 0.5718]], "relaxed_in": "r²SCAN", "starting_structure": "a calculated one from the Materials Cloud three-dimensional crystals database, as copied in the data set Massive Atomic Diversity"}, "ground_state": {"method": "r²SCAN", "program": "our DFT code", "energy_above_hull_meV_per_atom": 1, "magnetic_order": "none"}, "notes_on_the_results": {"notes": ["Charges from +1 to −1 were calculated, in a supercell of 88 atoms whose images lie 10.5 Å apart. There, at one mean-value k-point, away from Γ, VASP relaxed ten defect structures with PBEsol, and then, with r²SCAN, the best at each charge that the defect held. A relaxation stops, often at its first step in the second functional, once it is predicted to gain under 4 meV more in the first or 8 meV in the second, and that gain is counted. One that runs out of steps may have up to 50 meV left. The size correction (after Kumagai and Oba) uses a static permittivity taken as 8 to 26 by axis. In our DFT code's perturbation theory with r²SCAN a polar vibration is too near zero in frequency to fix the permittivity, and that vibration is taken as real and very soft. Of two sites it is on the one that is lowest at a charge of +1, by 0.47 eV in PBEsol. Its other charges were started only there, and on another site its levels may differ.", "VASP then ran DD-RSH-CAM on three of the defect's structures and on the perfect cell, with the atoms held. Those are the states that were stable in r²SCAN or might become so, and the hybrid hasn't tested any other charge. The valence-band top is the perfect cell's highest level, moved by r²SCAN's step from its k-point to the true top, and the gap of 7.3 eV is DD-RSH-CAM's by our DFT code. DD-RSH-CAM's share of exact exchange falls from 100% at short range to 40% at long range, which is the inverse of the crystal's electronic permittivity, and is half way between at 0.3 Å.", "As the Fermi level rises through the gap, the defect's charge goes from +1 to −1. (+1/−1) lies 5.61 eV above the valence-band top and 1.71 eV below the conduction-band bottom. It takes more than one electron at once (negative U), and there the charge 0 lies 0.75 eV higher.", "Counting from the valence-band top, the study from r²SCAN's energies, in HSE06's gap of 3.9 eV, has (+1/−1) at 2.69 eV. That puts (+1/−1) 1.18 eV below HSE06's conduction-band bottom.", "At a charge of +1, its 2 nearest Zn (at first 2.00 Å away) move about 0.3 Å outwards. At a charge of −1, one Ag atom nearby moves 1.2 Å towards the site, and then has 4 F at 2.49 to 2.57 Å, 3 Ag at 2.72 to 2.81 Å and 2 Zn at 2.82 Å, while one other Ag atom moves 1.2 Å towards the site.", "It didn't settle on every site, so a lower one may have been missed."]}, "run_times": {"this_property": ["Our DFT code, r²SCAN DFPT permittivity and Born charges with their ground state (22 atoms, 72 k-points, further k-points of its own for the field's response): 35 s on 16 vCPUs (AMD EPYC).", "Our DFT code, RPA@r²SCAN dielectric matrix at one q-point with its ground state (22 atoms, 3 k-points, 1,157 empty bands, 150 eV screening cutoff): 45 s on 16 vCPUs (Intel Xeon).", "Our DFT code, DD-RSH-CAM single point (22 atoms, 45 k-points): 1.7 min on 16 vCPUs (Intel Xeon).", "Our DFT code, DD-RSH-CAM's screened stand-in single point with band energies (22 atoms, 45 k-points, bands at 1 k-point): 1.9 min on 16 vCPUs (Intel Xeon).", "Our DFT code, r²SCAN single point (22 atoms, 45 k-points): 12 s on 4 vCPUs (Intel Xeon).", "Our DFT code, HSE06 single point with band energies (22 atoms, 45 k-points, bands at 1 k-point): 78 s on 16 vCPUs (Intel Xeon).", "Our DFT code, r²SCAN single point with band energies (22 atoms, 4×4×4 k-mesh, bands at 4 k-points): 20 s on 4 vCPUs (Intel Xeon).", "Our DFT code, r²SCAN DFPT Γ-point phonons, permittivity and Born charges with their ground state (22 atoms, 72 k-points, further k-points of its own for the field's response): 2.7 min on 16 vCPUs (AMD EPYC).", "pydefect, finite-size charge corrections, 11 runs: 2 to 3 s each on 4 vCPUs (AMD EPYC), summing to 25 s.", "Its runs, timed or not, include those on the perfect crystal, and the semilocal search for the defect's structures."]}}